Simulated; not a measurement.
{"formula": "Cu2ZnGeS4", "space_group": "I-4", "property": "self-trapping of a carrier as a small polaron", "of": {"carrier": "electron"}, "method": {"name": "r²SCAN supercell at one k-point, searched from several distortions in PBEsol, with the carrier's self-interaction avoided by taking its energy from an orbital of the distorted, neutral cell and its forces from a run with a twentieth of it, and corrected for the cell's size", "program": "VASP 6.6.1, with our DFT code for the permittivities, and pydefect 0.10.1 for the correction", "known_error": "In 34 cases in oxides and halides, of which only three were free holes, it agreed with measurement on whether a carrier traps itself."}, "notes": ["A starting distortion around a single atom was calculated for Ge and Cu, and for no other element.", "Only a few of the crystal's bonds and sites were distorted, so a trap elsewhere isn't ruled out.", "The remaining notes are on the crystal's structure and ground state.", "r²SCAN puts Cu's and Ag's filled d levels too high, so such a compound's gap is typically 0.6 to 1.1 eV too narrow, and can close."], "values": {"trapping_energy_eV": 0.0}, "structure": {"cell": {"a": 5.308, "c": 10.526}, "sites": [["Cu", "2a", 0, 0, 0], ["Cu", "2c", 0, 0.5, 0.25], ["Zn", "2b", 0, 0, 0.5], ["Ge", "2d", 0, 0.5, 0.75], ["S", "8g", 0.2423, 0.2501, 0.8729]], "relaxed_in": "r²SCAN", "starting_structure": "a calculated one from the Materials Cloud three-dimensional crystals database, as copied in the data set Massive Atomic Diversity"}, "ground_state": {"method": "r²SCAN", "program": "our DFT code", "energy_above_hull_meV_per_atom": 0, "magnetic_order": "none"}, "notes_on_the_results": {"notes": ["The supercell has 48 atoms, and its images lie 9.9 Å apart. In that cell, at one mean-value k-point, away from Γ, VASP relaxed three starting distortions with PBEsol, in which none bound the electron, and then the likeliest that hadn't stayed localised with r²SCAN. In r²SCAN, at that k-point, the undistorted cell's lowest empty orbital is 52% on S, 30% on Ge and 18% on Cu, counting only what lies within spheres about the atoms, which would miss much of it if it is s-like.", "No self-trapped electron was found. Held on and around one Ge (one with 4 S neighbours), it costs 0.3 eV more than a free one in PBEsol. From the likeliest other starting structure it spread too far to count as localised in both functionals, even when the forces that it exerts on the atoms were artificially increased. So the trapping energy is given as 0. A large polaron, wider than the cell, isn't ruled out."]}, "run_times": {"this_property": ["Our DFT code, r²SCAN single point (8 atoms, 75 k-points): 6 s on 4 vCPUs (AMD EPYC).", "Our DFT code, r²SCAN DFPT Γ-point phonons, permittivity and Born charges with their ground state (8 atoms, 144 k-points, 9×9×9 k-mesh for the density and further k-points of its own for the field's response): 57 s on 16 vCPUs (AMD EPYC).", "pydefect, finite-size charge corrections: 3 s on 4 vCPUs (AMD EPYC)."]}}